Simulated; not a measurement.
{"formula": "AgZnGaTe3", "space_group": "Cm", "property": "effective masses", "method": {"name": "r²SCAN+rVV10 without spin–orbit coupling or phonons, as the bare bands' conductivity masses, averaged over each edge's carriers at 300 K", "program": "The DFT code and BoltzTraP2 26.3.1", "known_error": "In our tests against HSE06 with spin–orbit coupling, r²SCAN's mean masses were 8% off for the electrons of 12 semiconductors and 13% off for the holes of nine, which were mostly too light."}, "notes": ["A carrier's mass is the harmonic mean over directions.", "The distance to the next band is the least at one k-point, among the states within 0.1 eV of the edge.", "Spin–orbit coupling on its heavy atoms can change the masses markedly.", "Coordinates of k are in the reciprocal axes of the conventional cell.", "The remaining notes are on the crystal's structure and ground state.", "r²SCAN+rVV10 puts Cu's and Ag's filled d levels too high, so such a compound's gap is typically 0.6 to 1.1 eV too narrow, and can close.", "With spin–orbit coupling a gap in r²SCAN+rVV10 is usually too narrow, so it needn't be nearer the real one than the gap without."], "values": {"electron_mass_mₑ": 0.11, "electron_masses_by_direction_mₑ": {"along b": 0.085, "at 22° from c": 0.12, "at 22° from the normal to the bc plane": 0.15}, "electron_density_of_states_mass_mₑ": 0.11, "effective_density_of_conduction_states_at_300_K_per_cm3": 8.6e+17, "conduction_bottom_at": "Γ", "distance_to_the_next_conduction_band_eV": 1.36, "hole_mass_mₑ": 0.46, "hole_masses_by_direction_mₑ": {"along b": 0.18, "along c": 1.0, "normal to the bc plane": 32}, "hole_density_of_states_mass_mₑ": 1.9, "effective_density_of_valence_states_at_300_K_per_cm3": 6.5e+19, "valence_top_at": "zone-boundary point k = (1, 0, 0)", "distance_to_the_next_valence_band_eV": 0.36}, "structure": {"cell": {"a": 14.477, "b": 4.325, "c": 6.267, "beta": 115.56}, "sites": [["Ag", "2a", 0, 0, 0], ["Zn", "2a", 0.333, 0, 0.3277], ["Ga", "2a", 0.6648, 0, 0.675], ["Te", "2a", 0.1721, 0, 0.4285], ["Te", "2a", 0.4974, 0, 0.7259], ["Te", "2a", 0.827, 0, 0.0823]], "relaxed_in": "r²SCAN+rVV10", "starting_structure": "a calculated one, made by putting other elements into a structure from the Materials Project or the Crystallography Open Database and relaxing it with the learned potential PET-OMat"}, "ground_state": {"method": "r²SCAN+rVV10", "program": "dft", "energy_above_hull_meV_per_atom": 17, "magnetic_order": "none"}, "notes_on_the_results": {"notes": ["The valence band comes within 0.02 eV of its top at Γ too."]}, "run_times": {"this_property": ["r²SCAN+rVV10 single point with band energies, 2 runs (6 atoms, 135 k-points): 18 s (bands at 1 k-point) and 26 s (bands at 94 k-points) on 4 vCPUs (AMD EPYC).", "r²SCAN+rVV10 single point with band energies, 4 runs (6 atoms, 135 k-points): from 23 s (bands at 258 k-points) to 36 s (bands at 226 k-points) on 16 vCPUs (Intel Xeon), summing to 2.0 min.", "BoltzTraP2, band interpolation and Boltzmann transport (6 atoms, 4 bands, 542 irreducible k-points): 6 s on 4 vCPUs (AMD EPYC).", "Together these used 35 vCPU-minutes."]}}